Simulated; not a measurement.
{"formula": "Ra3Yb2O5Te", "space_group": "P4/mmm", "property": "Bader charges", "method": {"name": "r²SCAN, with Bader's analysis of the density", "program": "our DFT code", "known_error": "In our tests on over 100 crystals, our DFT code's and VASP's mean charges of an element differed by 0.01 e in the median, and by about 0.3 e at most, in perchlorates, where our DFT code's match a calculation with all the electrons."}, "notes": ["Sites are numbered by element in the order of the structure's list, and are given only where an element's atoms differ by 0.05 e or more.", "A Bader charge is not an oxidation state: in a salt it's usually smaller, and in an alloy it also counts how the atoms share the space.", "Our own script averages the atoms' charges, and gives any maximum of the density on a bond between two like atoms of a non-metal or metalloid to those atoms.", "The remaining notes are on the crystal's structure and ground state.", "r²SCAN binds trivalent Yb too weakly, by about 0.6 eV for each Yb atom beyond its usual error, and divalent YbCl₂ by 0.4, in our tests against measurement. It also puts Yb's filled 4f levels too high, which narrows the gap of a compound of divalent Yb or closes it.", "The ground state leaves out spin–orbit coupling, which may narrow or close its gap.", "Beside the open 4f shell of trivalent Ce, Eu or Yb, the gap in r²SCAN usually opens at the 4f levels, and was 4 to 8 times too narrow in our tests on five oxides.", "r²SCAN can choose the wrong magnetic order, or give one to a crystal that really has none."], "caution": "The crystal's structure or ground state is in some doubt; see the notes after the results.", "values": {"mean_charges_e": {"Ra": 1.52, "Yb": 2.04, "O": -1.45, "Te": -1.4}, "charges_of_unlike_sites_e": {"Ra1": 1.59, "Ra2": 1.48}, "mean_basin_volumes_Å3": {"Ra": 28.4, "Yb": 13.3, "O": 15.6, "Te": 47.7}}, "structure": {"cell": {"a": 4.414, "c": 12.19}, "sites": [["Ra", "1a", 0, 0, 0], ["Ra", "2g", 0, 0, 0.3351], ["Yb", "2h", 0.5, 0.5, 0.1713], ["O", "1c", 0.5, 0.5, 0], ["O", "4i", 0, 0.5, 0.193], ["Te", "1d", 0.5, 0.5, 0.5]], "relaxed_in": "r²SCAN", "starting_structure": "a calculated one, made by putting other elements into a structure from the Materials Project or the Crystallography Open Database, with its cell estimated from like compounds, by learned potentials and a fit to DFT's volumes"}, "ground_state": {"method": "r²SCAN", "program": "our DFT code", "energy_above_hull_meV_per_atom": null, "magnetic_order": "antiferromagnetic", "kind_of_order_is_decided_in_this_method": false}, "notes_on_the_results": {"notes": ["The remaining notes are on the crystal's structure and ground state.", "The magnetic order is undecided, since the lowest states are too close to rank with confidence.", "The magnetic order is in doubt, since the runs that ranked the orders may have filled the orbitals differently.", "The f electrons can settle in several states here, and a plain start needn't reach the lowest. So after a first relaxation and search of the magnetic orders, our DFT code searched for it, on coarse settings and with no symmetry imposed. The r²SCAN structure and order were then found again, starting from that search's orbitals, which may have less symmetry than the structure that is given. A lower state may still exist, as in a larger cell. The crystal isn't compared with competing phases, since their orbitals weren't searched in that way. The ground state wasn't run with spin–orbit coupling, since such a run can't be started from chosen orbitals here."]}, "run_times": {"this_property": ["Our DFT code, r²SCAN single point with Bader charges (22 atoms, 192 k-points, spin-polarised): 20 min on 16 vCPUs (Intel Xeon)."]}}